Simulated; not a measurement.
{"formula": "RbInThCl6", "space_group": "P-31c", "property": "relaxed structure and formation energy", "method": {"name": "r²SCAN+rVV10", "program": "our DFT code"}, "notes": ["A learned potential took the relaxation's first steps, and DFT finished it. No distortion of lower symmetry was looked for, except any that an order of spins or orbitals brings, so the crystal may be unstable against one.", "The values with spin–orbit coupling rest on a further run, with no atom moved. All the others leave it out. In our tests on ThN and ThTe, the coupling raised the formation energy by 0.01 eV per atom in our DFT code, but by 0.06 and 0.03 in VASP.", "The hull is built from a list of measured and predicted phases of these elements, in the same method. Most of those were relaxed by a learned potential and then loosely by DFT, which in a few left the potential's cell as it was.", "In our tests the cohesive energies of Th to Cm missed by up to 1 eV per atom.", "The formation energy is relative to bcc Rb, fcc In, fcc Th and Cl₂ molecules.", "Our list of phases has no other structure of this formula, so none was compared.", "Thorium has no stable isotope, so this crystal is radioactive.", "The gap of a halide in r²SCAN+rVV10 is typically 25 to 35% too narrow, by our tests."], "structure": {"cell": {"a": 7.977, "c": 11.365}, "sites": [["Rb", "2c", "1/3", "2/3", 0.25], ["In", "2b", 0, 0, 0], ["Th", "2d", "2/3", "1/3", 0.25], ["Cl", "12i", 0.0555, 0.3833, 0.6185]], "relaxed_in": "r²SCAN+rVV10", "before_relaxation": {"source": "a calculated one from the Alexandria database", "space_group": "P-31c", "cell": {"a": 8.015, "c": 12.411}, "sites": [["Rb", "2c", "1/3", "2/3", 0.25], ["In", "2b", 0, 0, 0], ["Th", "2d", "2/3", "1/3", 0.25], ["Cl", "12i", 0.0589, 0.385, 0.6272]]}}, "values": {"formation_energy_eV_per_atom": -2.133, "energy_above_hull_meV_per_atom": 86, "cohesive_energy_eV_per_atom": 4.1, "band_gap_eV": 3.5, "gap_is_direct": true, "least_direct_gap_eV": 3.5, "density_g_per_cm3": 3.42, "volume_Å3_per_atom": 34.79, "magnetic_order": "none", "formation_energy_with_spin_orbit_eV_per_atom": -2.131, "band_gap_with_spin_orbit_eV": 3.49, "least_direct_gap_with_spin_orbit_eV": 3.49, "dimensions_of_bonding": 3, "is_polar": false, "nearest_neighbours_Å": {"Th–Cl": 2.69, "In–Cl": 3.16, "Rb–Cl": 3.28}, "neighbours": {"Rb": "6 Cl at 3.28 Å", "In": "6 Cl at 3.16 Å", "Th": "6 Cl at 2.69 Å [ThCl₆ octahedron]", "Cl": "1 Th at 2.69 Å, 1 In at 3.16 Å and 1 Rb at 3.28 Å"}, "lowest_mixture_of_other_formulas": [{"formula": "In2ThCl6", "space_group": "C2/c", "share_of_atoms": 0.5, "formation_energy_eV_per_atom": -1.902, "structure_is_by_analogy": true}, {"formula": "Rb2ThCl6", "space_group": "C2/c", "share_of_atoms": 0.5, "formation_energy_eV_per_atom": -2.536, "structure_is_by_analogy": true}], "energy_above_that_mixture_meV_per_atom": 86}, "notes_on_the_results": {"notes": ["Through its 6 Cl, In shares corners with 6 Th. Through its 6 Cl, Th shares corners with 6 In. That count leaves out Rb.", "No moments survive from a start with parallel spins.", "The band gap is direct, at Γ."], "on_the_method": {"known_error": "On compounds with a large volume per atom in our tests, it missed measured formation enthalpies by 0.06 eV per atom and volumes by 1.7% on average. Its competing phases and elements may have used any of our builds. Put on one zero, their energies agreed within 0.13 meV per atom in nine of ten, but about one magnetic run in fifty ended in another state."}}, "run_times": {"relaxation_and_ground_state": ["The learned potential PET-MAD, first guess at the structure, which DFT may not use (18 atoms): 12 s on 4 vCPUs (AMD EPYC).", "Our DFT code, r²SCAN+rVV10 single point, 2 runs (18 atoms): 20 s (12 k-points) and 45 s (18 k-points, spin-polarised) on 4 vCPUs (Intel Xeon).", "Our DFT code, r²SCAN+rVV10 relaxation, 2 runs (18 atoms): 14 s (18 k-points, 6 steps) and 17 s (81 k-points, 2 steps) on 16 vCPUs (Intel Xeon).", "Our DFT code, r²SCAN+rVV10 single point with band energies (18 atoms, 18 k-points, bands at 32 k-points): 15 s on 16 vCPUs (Intel Xeon).", "Our DFT code, r²SCAN+rVV10 single point with band energies (18 atoms, 18 k-points, bands at 3 k-points): 27 s on 4 vCPUs (Intel Xeon).", "Our DFT code, r²SCAN+rVV10+SOC single point with band energies (18 atoms, 12 k-points, bands at 7 k-points): 18 s on 16 vCPUs (Intel Xeon).", "Together these used 24 vCPU-minutes."]}}